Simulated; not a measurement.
{"formula": "CaAs", "space_group": "P-62m", "property": "electronic permittivity and Born charges", "method": {"name": "HSE06 perturbation theory, with the ions held, on the structure from r²SCAN+rVV10", "program": "dft", "known_error": "In our tests of HSE06 on 19 crystals without moments, the electronic permittivity was typically 2% from the measured one, and at worst 35% too low."}, "notes": ["Those differ slightly, which adds to the error of any difference between the runs, and can by itself fail a check.", "The indices and the reflectance, at normal incidence, hold well below the gap and above the vibrations, and the polarisability is by Clausius and Mossotti's relation. A single permittivity is a mean over directions, and the single index and the reflectance follow from the mean electronic permittivity. The principal indices are listed lowest first, and the birefringence is their spread.", "Tensors have x along a and y in the plane of a and b, and a Born tensor is that of the atom at its site's listed position, with a row for each direction of the field. An element's sites are numbered in the structure's order.", "The structure's stability wasn't tested in HSE06."], "caution": "Some of these results are doubtful; see the notes after them.", "structure": {"cell": {"a": 7.831, "c": 5.884}, "sites": [["Ca", "3f", 0.3156, 0, 0], ["Ca", "3g", 0.6496, 0, 0.5], ["As", "2e", 0, 0, 0.2879], ["As", "4h", "1/3", "2/3", 0.2171]], "relaxed_in": "r²SCAN+rVV10", "starting_structure": "a measured one from the Crystallography Open Database"}, "values": {"electronic_permittivity": 8.33, "refractive_index": 2.89, "principal_refractive_indices": [2.493, 2.493, 3.543], "birefringence": 1.05, "reflectance_below_the_gap": 0.236, "electronic_polarisability_Å3_per_formula_unit": 8.82, "electronic_permittivity_tensor": [[6.21, 0, 0], [0, 6.21, 0], [0, 0, 12.6]], "born_charges_e": [{"site": "Ca1", "mean": 1.89, "tensor": [[2.07, 0, 0], [0, 2.0, 0], [0, 0, 1.61]]}, {"site": "Ca2", "mean": 2.16, "tensor": [[2.06, 0, 0], [0, 2.11, 0], [0, 0, 2.33]]}, {"site": "As1", "mean": -2.02, "tensor": [[-2.05, 0, 0], [0, -2.05, 0], [0, 0, -1.96]]}, {"site": "As2", "mean": -2.03, "tensor": [[-2.06, 0.01, 0], [-0.01, -2.06, 0], [0, 0, -1.97]]}]}, "ground_state": {"method": "r²SCAN+rVV10", "program": "dft", "energy_above_hull_meV_per_atom": 0, "magnetic_order": "none"}, "notes_on_the_results": {"notes": ["Where the gap without exact exchange is narrow or closed, as it is here, HSE06's electronic permittivity can be far off.", "The remaining notes are on the crystal's structure and ground state.", "Learned potentials relaxed some other structures of this formula and put them higher, and DFT didn't calculate them, so one may still be lower.", "In r²SCAN+rVV10, a gap as narrow as this crystal's is often half the real one, or less."]}, "run_times": {"this_property": ["HSE06 single point (12 atoms, 36 k-points): 23 s on 16 vCPUs (AMD EPYC).", "HSE06 DFPT permittivity and Born charges with their ground state, 2 runs (12 atoms, 12-point k-mesh for the exact exchange in that response): 17 min (36 k-points, 8×8×8 k-mesh for the field's response in a reduced basis) and 25 min (150 k-points, 10×10×10 k-mesh for the field's response in a reduced basis) on 32 vCPUs (AMD EPYC).", "r²SCAN DFPT permittivity and Born charges with their ground state (12 atoms, 36 k-points): 61 s on 16 vCPUs (AMD EPYC).", "r²SCAN DFPT permittivity and Born charges with their ground state (12 atoms, 96 k-points, 891-point k-mesh for the density and further k-points of its own for the field's response): 3.4 min on 16 vCPUs (AMD EPYC).", "Together these used 24 vCPU-hours."]}}